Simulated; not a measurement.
{"formula": "Na4PtSc3O8", "space_group": "C2/m", "property": "refractive index and optical absorption", "method": {"name": "r²SCAN by independent particles, moved to HSE06's gap, without excitons, local fields, phonons or spin–orbit coupling", "program": "dft", "known_error": "We have no test on magnets, and in our tests on 54 other crystals with direct gaps over 1.2 eV, it missed the refractive index measured below the gap by 3% on average."}, "notes": ["In a magnet one shift for all transitions is crude, and those within an ion's own shell, which colour many such crystals, are missing. If p, d or f levels of Pt form a band edge, spin–orbit coupling mixes them, which can brighten a weak or forbidden transition, though not one that parity forbids.", "Spin–orbit coupling, which is left out, may change the gap and this spectrum.", "The onsets share the error of HSE06's gap. In our one test on a magnet of a 4d or 5d metal HSE06's gap was about 2 eV wider than the measured one, and in 44 magnetic insulators of 3d metals it missed by 0.7 eV on average.", "The remaining notes are on the crystal's structure and ground state.", "The magnetic orders were compared without spin–orbit coupling, which is strong on Pt, and can change which is lowest.", "r²SCAN can choose the wrong magnetic order, or give one to a crystal that really has none."], "caution": "The crystal's structure or ground state is in some doubt; see the notes after the results.", "values": {"refractive_index_at_long_wavelengths": 2.0, "electronic_permittivity": 4.02, "refractive_index_at_589_nm": 2.1, "refractive_index_at_589_nm_by_polarisation": {"nearly perpendicular to the ab plane": 1.93, "along b": 2.12, "at 5° from a": 2.23}, "birefringence_at_long_wavelengths": 0.197, "birefringence_at_589_nm": 0.299, "abbe_number": null, "onset_of_direct_absorption_at_1_per_μm_eV": 2.45, "onset_above_band_gap_eV": 0.06, "onset_of_direct_absorption_at_10_per_μm_eV": 2.55, "direct_absorption_at_589_nm_per_μm": 0, "efficiency_of_an_ideal_solar_cell_0.5_μm_thick_by_direct_absorption_percent": 7.6}, "structure": {"cell": {"a": 11.085, "b": 6.206, "c": 6.468, "beta": 123.06}, "sites": [["Na", "2a", 0, 0, 0], ["Na", "2b", 0, 0.5, 0], ["Na", "4e", 0.25, 0.25, 0], ["Pt", "2c", 0, 0, 0.5], ["Sc", "2d", 0, 0.5, 0.5], ["Sc", "4f", 0.25, 0.25, 0.5], ["O", "4i", 0.2601, 0, 0.7272], ["O", "4i", 0.27, 0, 0.2972], ["O", "8j", 0.0167, 0.2452, 0.2962]], "relaxed_in": "r²SCAN", "starting_structure": "a calculated one from the Alexandria database"}, "ground_state": {"method": "r²SCAN", "program": "dft", "energy_above_hull_meV_per_atom": 69, "magnetic_order": "antiferromagnetic"}, "notes_on_the_results": {"notes": ["Every transition is moved up by 1.15 eV, which makes the least direct gap 2.45 eV, as in HSE06. The band gap in HSE06 is 2.39 eV, and without phonons nothing is absorbed between the two. The calculated cell, of 32 atoms, is nearly 8 copies of a smaller one, whose bands it folds together, so the least direct gap here may be an indirect gap of that smaller cell.", "The transition across r²SCAN's least direct gap is forbidden or nearly so: its Kane energy 2|p|²/m is under 0.01 eV. The first transition at that point whose mean Kane energy is 1 eV or more lies 2.16 eV higher.", "The polarisations' onsets lie close together: their spread, from where one reaches 1 per μm to where all do, is 0.03 eV.", "Up to 9 eV, the mean ε₂, smoothed by 0.1 eV, has 5 peaks, of which the lowest in energy and the most prominent are 1.0 at 2.6 eV, 2.9 at 4.8 eV, 4.5 at 7.0 eV and 4.5 at 7.8 eV.", "The mean index rises by 0.3234 from 656 to 486 nm, for an Abbe number of 3.4, which doesn't count, since the crystal absorbs at or near those wavelengths.", "Sunlight (AM1.5G) offers 7.6 mA/cm² above the band gap of 2.39 eV, of which a film 500 nm thick on a mirror, with no reflection at its front, absorbs 4.0 by direct transitions. With only the radiative loss of a perfect absorber with that gap, a film's efficiency would be 7.6%.", "The remaining notes are on the crystal's structure and ground state.", "Without a U, the gap in r²SCAN of a compound with moments on an open d shell can be several times too narrow."]}, "run_times": {"this_property": ["HSE06 single point with band energies (32 atoms, 24 k-points, bands at 4 k-points, spin-polarised): 2.5 min on 16 vCPUs (Intel Xeon).", "r²SCAN single point with independent-particle optics (32 atoms, 108 k-points, 261 bands, k·p interpolation between the k-points, spin-polarised): 3.0 min on 16 vCPUs (Intel Xeon).", "r²SCAN single point with independent-particle optics (32 atoms, 108 k-points, 1 k-point for the optics, 80 empty bands, spin-polarised): 1.7 min on 16 vCPUs (Intel Xeon).", "Together these used 1.9 vCPU-hours."]}}